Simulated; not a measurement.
{"formula": "VFe8", "space_group": "I4/mmm", "property": "magnetic ground state among collinear orders", "method": {"name": "r²SCAN", "program": "dft", "known_error": "On metals of V to Ni other than oxides and halides in our tests, it told rightly whether a magnet has a net moment or is an antiferromagnet in 82 of 96, made strong magnets' net moments 14% too large on average, and gave moments to 13 of 22 that have no magnetic order. Its competing phases and elements may have used any of our builds. Put on one zero, their energies agreed within 0.13 meV per atom in nine of ten, but about one magnetic run in fifty ended in another state."}, "notes": ["The moments are spins alone, and a site's is that within a sphere whose radius is about 0.4 of its atom's shortest bond.", "A label such as Fe1 counts that element's sites, in the structure's order.", "Moments that are too large can reverse the polarisation's sign, as they do in iron.", "r²SCAN puts the magnetic metals Cr, Fe and Co too low in energy beside many of their compounds, so one that has been made can seem unstable, most of all where that element is among its competing phases.", "In our tests r²SCAN made most magnetic metals' net moments too large, a few by over half. A weak moment can be several times too large, and even a large one may not be real."], "caution": "Some of these results are doubtful; see the notes after them.", "values": {"magnetic_order": "ferrimagnetic", "kind_of_order_is_decided_in_this_method": true, "net_moment_μB_per_formula_unit": 17.86, "magnetisation_T": 1.96, "site_moments_μB": {"V": -1.75, "Fe1": 2.62, "Fe2": 2.67}, "spin_polarisation_at_fermi_level_percent": -35, "list_of_orders": [{"order": "the ground state's order (spins opposed in none of the Fe1–Fe1 pairs at 2.46 Å, none of the Fe2–Fe2 pairs at 2.47 Å, none of the Fe1–Fe2 pairs at 2.49 Å and all of the Fe1–V pairs at 2.49 Å)", "energy_meV_per_magnetic_atom": 0}, {"order": "spins opposed in half of the Fe1–Fe1 pairs at 2.46 Å, half of the Fe2–Fe2 pairs at 2.47 Å, none of the Fe1–Fe2 pairs at 2.49 Å and all of the Fe1–V pairs at 2.49 Å", "energy_meV_per_magnetic_atom": 123}, {"order": "spins opposed in none of the Fe1–Fe1 pairs at 2.46 Å, half of the Fe2–Fe2 pairs at 2.47 Å, 1/4 of the Fe1–Fe2 pairs at 2.49 Å and all of the Fe1–V pairs at 2.49 Å", "energy_meV_per_magnetic_atom": 148}, {"order": "spins opposed in all of the Fe1–Fe1 pairs at 2.46 Å, all of the Fe2–Fe2 pairs at 2.47 Å, none of the Fe1–Fe2 pairs at 2.49 Å and all of the Fe1–V pairs at 2.49 Å (1.4 μB on V)", "energy_meV_per_magnetic_atom": 228}]}, "structure": {"cell": {"a": 8.524, "c": 2.918}, "sites": [["V", "2a", 0, 0, 0], ["Fe", "8h", 0.3322, 0.3322, 0], ["Fe", "8i", 0.3348, 0, 0]], "relaxed_in": "r²SCAN", "starting_structure": "a calculated one from the Open Quantum Materials Database"}, "ground_state": {"method": "r²SCAN", "program": "dft", "energy_above_hull_meV_per_atom": 11}, "notes_on_the_results": {"notes": ["By their coarse meshes of k-points, the list's energies can be several meV off.", "The polarisation is averaged over about 0.1 eV, and is negative since it favours the minority spin.", "Spins are parallel out to 2.47 Å, and opposed in all of the Fe1–V pairs at 2.49 Å and in none of the Fe2–Fe2 pairs at 2.82 Å.", "This is the lowest state found from 58 collinear starts. The list's distances and energies, per V or Fe atom, are from rougher runs with fewer k-points, on the structure relaxed from parallel spins. Some spins of a parallel start turned over by themselves, so there is no relaxed parallel state to compare with. The list leaves out further states, from +214 up."]}}